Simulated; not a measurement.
{"formula": "ZrTi3Ru2", "space_group": "P4/mmm", "property": "electric field gradients and quadrupole couplings", "method": {"name": "r²SCAN", "program": "dft", "known_error": "In our tests on 74 crystals, 83 quadrupole couplings of various elements lay typically 10% from the measured ones, and within 25% four times in five, though small ones can be far off."}, "notes": ["The gradients are for atoms at rest. Vzz is the tensor's principal value of largest size. A coupling is the size of eQVzz/h, for the isotope's tabulated quadrupole moment Q (Stone, IAEA, INDC(NDS)-0833, 2021). A site's number counts its element's sites in the structure's order."], "caution": "Some of these results are doubtful; see the notes after them.", "structure": {"cell": {"a": 3.09, "c": 10.153}, "sites": [["Zr", "1a", 0, 0, 0], ["Ti", "1d", 0.5, 0.5, 0.5], ["Ti", "2h", 0.5, 0.5, 0.202], ["Ru", "2g", 0, 0, 0.3487]], "relaxed_in": "r²SCAN", "starting_structure": "a calculated one from the Alexandria database"}, "values": {"sites": {"Zr": {"Vzz_1e21_V_per_m2": -1.48, "asymmetry": 0.0, "isotope": "91Zr", "quadrupole_coupling_size_MHz": 6.3, "highest_NQR_line_MHz": 1.89}, "Ti1": {"Vzz_1e21_V_per_m2": -0.31, "asymmetry": 0.0, "Vzz_axis": "along c", "isotope": "49Ti", "quadrupole_coupling_size_MHz": 1.87, "highest_NQR_line_MHz": 0.4}, "Ti2": {"Vzz_1e21_V_per_m2": 1.02, "asymmetry": 0.0, "Vzz_axis": "along c", "isotope": "49Ti", "quadrupole_coupling_size_MHz": 6.1, "highest_NQR_line_MHz": 1.31}, "Ru": {"Vzz_1e21_V_per_m2": null}}}, "ground_state": {"method": "r²SCAN", "program": "dft", "energy_above_hull_meV_per_atom": 43, "magnetic_order": "none"}, "notes_on_the_results": {"notes": ["In 10²¹ V/m², Vzz comes out as −0.3 (asymmetry 0.00) at Ru. That isn't given as a value, since it changes much with the k-points.", "At Zr, a coarser mesh of k-points may change the gradient by up to a quarter, or by 0.04 × 10²¹ V/m² where it is small."]}, "run_times": {"this_property": ["r²SCAN single point with electric field gradients (6 atoms, 4,056 k-points): 12 s on 16 vCPUs (AMD EPYC).", "r²SCAN single point with electric field gradients (6 atoms, 1,936 k-points): 21 s on 4 vCPUs (AMD EPYC).", "Together these used 4.6 vCPU-minutes."]}}